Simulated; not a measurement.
{"formula": "Hg3As2Br2", "space_group": "P-1", "property": "Bader charges", "method": {"name": "r²SCAN+rVV10, with Bader's analysis of the density", "program": "our DFT code", "known_error": "In our tests on over 100 crystals, our DFT code's and VASP's mean charges of an element differed by 0.01 e in the median, and by about 0.3 e at most, in perchlorates, where our DFT code's match a calculation with all the electrons."}, "notes": ["Sites are numbered by element in the order of the structure's list, and are given only where an element's atoms differ by 0.05 e or more.", "A Bader charge is not an oxidation state: in a salt it's usually smaller, and in an alloy it also counts how the atoms share the space.", "Our own script averages the atoms' charges, and gives any maximum of the density on a bond between two like atoms of a non-metal or metalloid to those atoms.", "The values leave out spin–orbit coupling.", "The remaining notes are on the crystal's structure and ground state.", "Without spin–orbit coupling, a narrow gap in r²SCAN+rVV10 of a compound of Sb, Te, Hg or Tl can be too wide as well as too narrow."], "caution": "The crystal's structure or ground state is in some doubt; see the notes after the results.", "structure": {"cell": {"a": 4.299, "b": 6.108, "c": 8.595, "alpha": 121.47, "beta": 86.99, "gamma": 92.7}, "sites": [["Hg", "1a", 0, 0, 0], ["Hg", "2i", 0.2033, 0.6496, 0.3551], ["As", "2i", 0.1691, 0.5461, -0.0997], ["Br", "2i", 0.5123, 0.8619, 0.6519]], "relaxed_in": "r²SCAN+rVV10", "starting_structure": "a calculated one from the Alexandria database"}, "values": {"mean_charges_e": {"Hg": 0.3, "As": 0.02, "Br": -0.47}, "charges_of_unlike_sites_e": {"Hg1": 0.2, "Hg2": 0.35}, "mean_basin_volumes_Å3": {"Hg": 26.8, "As": 24.5, "Br": 31.4}}, "ground_state": {"method": "r²SCAN+rVV10", "program": "our DFT code", "energy_above_hull_meV_per_atom": 26, "magnetic_order": "none"}, "notes_on_the_results": {"notes": ["The remaining notes are on the crystal's structure and ground state.", "The crystal's relaxation moved far from the starting structure."]}, "run_times": {"this_property": ["Our DFT code, r²SCAN+rVV10 single point with Bader charges (7 atoms, 200 k-points): 16 s on 16 vCPUs (Intel Xeon)."]}}